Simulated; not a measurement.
{"material": "A free film of antipolar orthorhombic (Pbca) HfO2 with (001) faces, 6 layers of cations thick, at its crystal's own lattice, bare", "series": ["A free film of HfO2, about 1.5 nm thick, at its crystal's own lattice, bare. What changes is the phase and its face.", "A free film of HfO2 with faces that come from the fluorite cube's {100}, 6 layers of cations thick, at its crystal's own lattice, bare. What changes is the phase and its face.", "A free film of a compound in the phase antipolar orthorhombic (Pbca) with (001) faces, 6 layers of cations thick, at its crystal's own lattice, bare. What changes is the compound.", "A free film of antipolar orthorhombic (Pbca) HfO2 with (001) faces, at its crystal's own lattice, bare. What changes is the thickness.", "A free film of antipolar orthorhombic (Pbca) HfO2 with (001) faces, 6 layers of cations thick, bare. What changes is the strain.", "A free film of antipolar orthorhombic (Pbca) HfO2 with (001) faces, 6 layers of cations thick, at its crystal's own lattice, with both faces ended alike. What changes is the ending."], "method": "Plane-wave PAW DFT in VASP 6.6.1, with static nuclei and a 600 eV cutoff, on a neutral periodic film of Hf24O48 with 14 Å of vacuum and a dipole correction. It was cut from the crystal's r²SCAN+rVV10 structure (indexed on a cell of 9.976, 5.215 and 5.042 Å at 90.0°, 90.0° and 90.0°), with a face of 5.215 × 9.976 Å at 90.0°. Energies are on a 2×1 k-mesh that is shifted off Γ. Levels are on a 2×2 one with Γ, which can miss a band's edge, and so are HSE06's energies, as differences from r²SCAN+rVV10's. One-shot HSE06 is HSE06's energy and levels on r²SCAN+rVV10's orbitals, without self-consistency. There is no vibrational energy, substrate or electrode. The learned potential PET-MAD, with an electrostatic term of ours, relaxed 2220 arrangements of a face on 6 cuts of the crystal, with the inside held, and then 100 whole films. It also relaxed 16 starts made from the forms that like films take at another thickness or strain, in a smaller cell or in a like compound. With steps from PET-MAD, r²SCAN+rVV10 relaxed 5 structures, and this is the lowest that keeps the phase. The others ended +0.01, +0.12, +0.24 and -1.03 eV from it. No larger cell was searched, and no other phase unless this film or a like one fell into it. Every atom was free, with no symmetry. The other functionals' values are single points on that structure and on its crystal's. By our own marks, a film keeps its phase if at most a twentieth of its middle layers' bonds break, as few are new, and as vectors they lie within 0.35 Å of the crystal's on average. A bond that moves by over 1.2 Å counts as broken.", "known_errors": ["r²SCAN+rVV10's bare surface energies, as means over Wulff shapes, against 17 measured on oxides, nearly all by calorimetry on powders: 28% off on average (our mark is 25%), and 7 are too large in size; the changes between them are 79% off (mark 50%), and 37 of 49 go the right way. This missed our marks. The measurements disagree too: monoclinic ZrO2 has 3.45 J/m² by its heat of solution (Radha et al., 2009), and 1.93 by that of adsorbing water (Drazin and Castro, 2015).", "r²SCAN+rVV10's shifts of the outer atoms, against 18 from diffraction on TiO2, Al2O3, MgO and ZnO: 64% off on average (our mark is 40%), and 12 are too large in size; 16 of 18 have the right sign. This missed our marks.", "The crystals' ionisation energies in HSE06, one-shot or self-consistent, against 9 from photoemission on oxides and GaN: 7% off on average (our mark is 10%), and 3 are too large in size; the changes between them are 71% off (mark 50%), and 24 of 27 go the right way. This missed our marks.", "A search with twice the effort, from another seed, found a lower form, by over 0.02 J/m², in 0 of 40 bare films that keep their phase. The largest gain was 0.00 J/m², or 0% of their mean surface energy.", "The records give the forms so found, but a film with no such start may have missed as much.", "In PBEsol, Quantum ESPRESSO's energies for each area differ from VASP's by 1.1% on average, in 82 of our bare films.", "On average over the 348 of our bare HfO2 films that had both, one-shot HSE06 differs from self-consistent HSE06 by 0.3% in the energy for each area, +0.05 eV (+0.6%) in the ionisation energy and +0.13 eV (+2.5%) in the gap.", "Another code, our DFT code, with its own PAW files, puts the polar, antipolar and tetragonal crystals' r²SCAN+rVV10 energies over the monoclinic's within 2.1 meV per cation of VASP's, and within 3.5%."], "doubts": ["It was cut through a plane of cations, which left at least one face grooved or stepped, with its outer plane only partly filled. Its layers here are equal groups of cations in order of their heights as cut, and one may span two planes.", "Some of these results are doubtful; see the notes after them."], "thickness_at_the_crystal's_density_nm": 1.51, "r²SCAN+rVV10_phase": "Of the 100 bonds that its middle has as cut, it has broken 0, and it has made 0 new. As vectors they lie 0.07 Å from the crystal's. The coordination there is 6.8. So it keeps its phase. It is only metastable, as another film that was found lies 1.03 eV a cell (43 meV per cation) lower in r²SCAN+rVV10, at the same lattice. Of the 84 bonds that that one's middle has as cut, it has broken 18, and it has made 6 new. As vectors they lie 0.63 Å from the crystal's. The coordination there is 6.6. So it has left its phase, as it was cut. Of the compound's crystals that we calculated, each turned and strained to fit, the nearest to its middle is monoclinic (P2₁/c), with the atoms a root-mean-square 0.21 Å off, and the next is non-polar orthorhombic (Pbcn), at 0.34 Å. That is no close fit.", "energies": {"about": "The film's energy over that of its crystal, for the area of its two faces, so it's their mean.", "surface_energy_J_per_m2": {"r²SCAN+rVV10": 2.21, "r²SCAN": 1.925, "PBEsol": 1.77, "LDA": 2.014, "one-shot HSE06": 1.754, "spread_as_percent_of_the_main_value": 21}, "the_compound's_usual_phase": "monoclinic (P2₁/c)", "the_film's_energy_over_that_phase's_crystal_meV_per_cation": {"r²SCAN+rVV10": 622.0, "r²SCAN": 565.1, "PBEsol": 521.2, "LDA": 573.9, "one-shot HSE06": 531.5}, "its_own_crystal's_part_of_that_meV_per_cation": {"r²SCAN+rVV10": 24.0, "r²SCAN": 44.1, "PBEsol": 42.3, "LDA": 28.9, "one-shot HSE06": 56.9}}, "r²SCAN+rVV10_stress": {"about": "The film's stress beyond its crystal's, as the mean of its two faces. It's positive where a face would shrink, and x is along the cell's first axis.", "surface_stress_N_per_m": {"xx": -1.18, "yy": 1.34, "xy": -0.01}}, "levels_eV": {"the_top's_vacuum_over_the_bottom's": {"r²SCAN+rVV10": 0.0, "r²SCAN": 0.0, "PBEsol": 0.0, "LDA": 0.0}, "about_the_edges": "Against the vacuum beside each face. The film's own edges are its last filled and first empty levels, wherever in the film they lie. The crystal's edges are those of the bulk, placed by the mean potential at the middle layers' cations, so they leave out surface states and confinement.", "the_film's_own_edges": {"r²SCAN+rVV10": {"top": {"ionisation_energy": 7.08, "electron_affinity": 3.06}, "bottom": {"ionisation_energy": 7.08, "electron_affinity": 3.06}, "gap": 4.03}, "one-shot HSE06": {"top": {"ionisation_energy": 7.84, "electron_affinity": 2.62}, "bottom": {"ionisation_energy": 7.84, "electron_affinity": 2.62}, "gap": 5.22}}, "the_crystal's_edges": {"r²SCAN+rVV10": {"top": {"ionisation_energy": 7.88, "electron_affinity": 2.96}, "bottom": {"ionisation_energy": 7.88, "electron_affinity": 2.95}, "gap": 4.92}, "one-shot HSE06": {"top": {"ionisation_energy": 8.64, "electron_affinity": 2.46}, "bottom": {"ionisation_energy": 8.64, "electron_affinity": 2.46}, "gap": 6.18}}}, "r²SCAN+rVV10_structure": {"about": "Coordinations are Hoppe's effective ones, with their weighted bond lengths. An anion's charge is Bader's, with its hydrogens'. A face's anions are those down to 1.2 Å under its outer layer of cations.", "space_group_within_0.05_A": "Pca2_1", "its_cut_leaves_two_like_faces": true, "the_crystal": {"coordination": 6.9, "bond_A": 2.132, "bader_charge_e": 2.66, "anions": ["8 O on 3 cations at 2.10 Å, -1.32 e", "8 O on 4 cations at 2.17 Å, -1.34 e"]}, "layers_of_cations_from_the_top": {"coordination": [5.6, 6.7, 6.8, 6.8, 6.7, 5.6], "bond_A": [2.077, 2.129, 2.133, 2.133, 2.129, 2.077], "bader_charge_e": [2.59, 2.64, 2.66, 2.66, 2.64, 2.59]}, "each_face's_anions_and_any_foreign_ones_inside": {"top": ["2 O on 2 cations at 1.97 Å, -1.22 e", "4 O on 3 cations at 2.11 Å, -1.30 e", "2 O on 4 cations at 2.18 Å, -1.33 e"], "bottom": ["2 O on 2 cations at 1.97 Å, -1.22 e", "4 O on 3 cations at 2.11 Å, -1.30 e", "2 O on 4 cations at 2.18 Å, -1.33 e"]}, "cell_A": [[5.215, 0.0, 0.0], [0.0, 9.976, 0.0], [0.0, 0.0, 30.3]], "fractional_positions": {"O": "0.7893 0.7944 0.7683; 0.2895 0.7037 0.7683; 0.2251 0.9968 0.7104; 0.7251 0.5015 0.7104; 0.2047 0.4855 0.7073; 0.7046 0.0128 0.7073; 0.6875 0.7546 0.6872; 0.1875 0.7437 0.6872; 0.6083 0.2911 0.6488; 0.1083 0.2073 0.6488; 0.2600 0.9759 0.6249; 0.7601 0.5224 0.6249; 0.2331 0.4735 0.6237; 0.7330 0.0248 0.6237; 0.8779 0.7938 0.6030; 0.3780 0.7045 0.6029; 0.3736 0.2081 0.5638; 0.8736 0.2903 0.5638; 0.2378 0.9761 0.5420; 0.7379 0.5224 0.5420; 0.7614 0.0229 0.5411; 0.2615 0.4755 0.5411; 0.1235 0.7087 0.5194; 0.6234 0.7897 0.5194; 0.6234 0.2897 0.4806; 0.1235 0.2088 0.4806; 0.2614 0.9755 0.4589; 0.7614 0.5229 0.4589; 0.7378 0.0224 0.4580; 0.2377 0.4761 0.4580; 0.8736 0.7903 0.4362; 0.3735 0.7081 0.4362; 0.3779 0.2045 0.3971; 0.8778 0.2938 0.3970; 0.2330 0.9735 0.3763; 0.7330 0.5248 0.3763; 0.7600 0.0224 0.3751; 0.2600 0.4759 0.3751; 0.1082 0.7072 0.3512; 0.6082 0.7910 0.3512; 0.1874 0.2436 0.3128; 0.6874 0.2545 0.3128; 0.2046 0.9854 0.2927; 0.7045 0.5127 0.2927; 0.7250 0.0014 0.2896; 0.2250 0.4968 0.2896; 0.2893 0.2036 0.2317; 0.7892 0.2943 0.2317", "Hf": "0.4732 0.8464 0.7367; 0.9732 0.6519 0.7367; 0.4601 0.5888 0.6688; 0.9601 0.9094 0.6688; 0.4577 0.1086 0.6660; 0.9577 0.3898 0.6660; 0.0327 0.1153 0.5839; 0.5328 0.3831 0.5839; 0.5351 0.8774 0.5820; 0.0352 0.6210 0.5820; 0.4648 0.1127 0.5011; 0.9648 0.3858 0.5010; 0.9648 0.8858 0.4990; 0.4648 0.6127 0.4990; 0.0351 0.1209 0.4180; 0.5350 0.3774 0.4180; 0.5327 0.8831 0.4161; 0.0327 0.6153 0.4161; 0.9576 0.8897 0.3340; 0.4576 0.6085 0.3340; 0.9600 0.4094 0.3312; 0.4600 0.0888 0.3312; 0.9730 0.1518 0.2633; 0.4731 0.3463 0.2633"}}, "notes_on_the_results": {"doubts": ["Any faces with which it leaves its phase are passed over, so its faces needn't be those that it has at other thicknesses.", "No barrier towards the lower film was calculated, so this one may only rest on a shoulder on the way there."]}, "run_times": ["a crystal's r²SCAN+rVV10 relaxation in VASP, with steps from PET-MAD, 3 runs (12 to 24 atoms): 415 to 482 s each on 16 vCPUs (AMD EPYC).", "a search of the faces with the learned potential PET-MAD, 6 runs (72 atoms): 271 to 755 s each on 16 vCPUs (AMD EPYC, Intel Xeon).", "a film's r²SCAN+rVV10 relaxation in VASP, with steps from PET-MAD, 5 runs (72 atoms): 733 to 1,155 s each on 16 vCPUs (AMD EPYC, Intel Xeon).", "relaxations with the learned potential PET-MAD, 4 runs (72 atoms): 45 to 161 s each on 8 vCPUs (AMD EPYC).", "a film's single points in VASP, in r²SCAN+rVV10, r²SCAN, PBEsol and the LDA, with Bader's charges by critic2 (72 atoms): 1,629 s on 16 vCPUs (AMD EPYC).", "a film's one-shot HSE06 single point in VASP, after one in r²SCAN+rVV10 (72 atoms): 1,204 s on 32 vCPUs (AMD EPYC).", "a crystal's single points in VASP, in r²SCAN+rVV10, r²SCAN, PBEsol and the LDA, with Bader's charges by critic2 (24 atoms): 298 s on 8 vCPUs (AMD EPYC).", "a crystal's one-shot HSE06 single point in VASP, after one in r²SCAN+rVV10, 2 runs (24 atoms): 238 to 265 s each on 16 vCPUs (AMD EPYC, Intel Xeon).", "a crystal's single points in VASP, in r²SCAN+rVV10, r²SCAN, PBEsol and the LDA, with Bader's charges by critic2, 2 runs (12 to 24 atoms): 176 to 325 s each on 16 vCPUs (AMD EPYC).", "a crystal's one-shot HSE06 single point in VASP, after one in r²SCAN+rVV10 (12 atoms): 135 s on 8 vCPUs (AMD EPYC).", "a crystal's r²SCAN+rVV10 relaxation in VASP, with steps from PET-MAD, 6 runs (12 atoms): 264 to 519 s each on 8 vCPUs (AMD EPYC)."]}